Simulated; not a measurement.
{"material": "amorphous Mg₀.₆Zr₀.₄O₁.₄ on 4H-SiC", "family": "amorphous insulators on GaN and silicon carbide", "design": {"channel": "4H-SiC", "host": "Mg", "guest": "Zr", "share": 0.4, "nitrogen": 0}, "what": "one periodic stack of amorphous Mg₀.₆Zr₀.₄O₁.₄ and 4H-SiC(0001), with two interfaces", "formula": "Mg27Zr18C120H24O75Si120", "method": "Quenched from the melt with the learned potential PET-MAD, and partly relaxed in r²SCAN with the channel's inner planes held. The barriers use this stack's line-up, HSE06 edges for the channel, and dielectric-dependent PBE0 edges for the vibrating glass. The channel is two mirrored halves, whose backs are capped with hydrogen and face each other across a gap.", "check_against_measurements": {"summary": "Barriers for holes were compared with 18 photoemission values from three groups, mostly of simple oxides on GaN. A change of insulator within one group's values was 0.63 eV off, against 1.03 eV for predicting no change, but among the metal oxides alone it was hardly better than predicting no change. Barriers for electrons failed the same check (1.6 eV off, no better than no change), and oxynitrides, the interface's own dipole and the other properties are unchecked.", "properties": {"barrier for holes": {"bar": "missed, with an error in a change of 0.63 eV, where 0.5 was allowed and predicting no change gives 1.03", "least_change_taken_as_resolved": "0.65 eV"}}, "failed": {"barrier for electrons": "an error in a change of 1.63 eV, against a bar of 0.50 and 1.60 for predicting no change"}}, "known_limit": "Against 12 measured cases on GaN and SiC, ten of this method's conduction edges were within about 0.8 eV, as often high as low. MgO's was about 3 eV too low, and that of an oxide of Al and Ti 1.5 eV too high. So a change in the barrier for electrons between insulators was no better than predicting none.", "caveats": ["By our own rule, a cell is partly crystallised if its cations' strongest Bragg peak is over half a perfect crystal's. Glassy ones have 0.15 to 0.4 of it, and some lie between.", "The hybrid's gaps of these glasses can miss those of real films by about 2 eV either way. Silica's is 9.9 eV against a measured 8.9 (Afanas'ev and Stesmans, 2000), and MgO's barriers on GaN are 2.3 eV for holes and 0.1 for electrons, against a measured 1.2 and 2.8 (Supardan and colleagues, 2019)."], "why_null": "On GaN, this method put the conduction edge about 3 eV too low for MgO, and 1.5 eV too high for an oxide of Al and Ti, so it gives no barrier for electrons for insulators like those.", "quench_ps": 13.8, "partly_crystallised": false, "strongest_bragg_peak_of_the_cations": 0.349, "barriers_ev": {"electrons": null, "holes": 2.242}, "r2scan_gap_at_one_k_point_ev": 1.959, "largest_force_left_ev_angstrom": 0.103, "structure_from_learned_potential": {"lattice_angstrom": [[9.228, 5.328, 0.0], [-9.228, 5.328, 0.0], [0.0, 0.0, 46.097]], "sites_fractional": [["Si", 0.0007, 0.5045, 0.5946], ["Si", 0.168, 0.8345, 0.5946], ["Si", 0.0042, 0.0054, 0.5946], ["Si", 0.1704, 0.3359, 0.5954], ["Si", 0.3326, 0.6662, 0.5948], ["Si", 0.3372, 0.1693, 0.5945], ["Si", 0.5028, 0.5032, 0.5958], ["Si", 0.6698, 0.8366, 0.5943], ["Si", 0.502, 0.0015, 0.5946], ["Si", 0.6687, 0.3365, 0.5942], ["Si", 0.8349, 0.6717, 0.5936], ["Si", 0.8339, 0.1685, 0.5951], ["C", 0.1675, 0.6677, 0.5808], ["C", 0.3355, 0.0012, 0.5813], ["C", 0.1699, 0.17, 0.581], ["C", 0.3345, 0.5017, 0.5813], ["C", 0.5005, 0.8338, 0.5815], ["C", 0.503, 0.336, 0.5812], ["C", 0.6683, 0.6703, 0.5808], ["C", 0.8361, 0.0036, 0.5811], ["C", 0.6681, 0.1687, 0.5812], ["C", 0.8346, 0.503, 0.5808], ["C", 0.0028, 0.838, 0.5812], ["C", 0.0014, 0.3359, 0.5821], ["Si", 0.1668, 0.6665, 0.5399], ["Si", 0.3337, 0.0001, 0.5401], ["Si", 0.1672, 0.1674, 0.54], ["Si", 0.3334, 0.5002, 0.5402], ["Si", 0.4998, 0.833, 0.5401], ["Si", 0.5004, 0.3339, 0.5401], ["Si", 0.6666, 0.6672, 0.54], ["Si", 0.8339, 0.0007, 0.54], ["Si", 0.6668, 0.167, 0.54], ["Si", 0.8334, 0.5003, 0.5398], ["Si", 0.0005, 0.8344, 0.54], ["Si", 0.0003, 0.3338, 0.5404], ["C", 0.1667, 0.5, 0.5263], ["C", 0.3333, 0.8333, 0.5263], ["C", 0.1667, 1.0, 0.5263], ["C", 0.3333, 0.3333, 0.5263], ["C", 0.5, 0.6667, 0.5263], ["C", 0.5, 0.1667, 0.5263], ["C", 0.6667, 0.5, 0.5263], ["C", 0.8333, 0.8333, 0.5263], ["C", 0.6667, 1.0, 0.5263], ["C", 0.8333, 0.3333, 0.5263], ["C", 0.0, 0.6667, 0.5263], ["C", 0.0, 0.1667, 0.5263], ["Si", 0.1667, 0.5, 0.4852], ["Si", 0.3333, 0.8333, 0.4852], ["Si", 0.1667, 1.0, 0.4852], ["Si", 0.3333, 0.3333, 0.4852], ["Si", 0.5, 0.6667, 0.4852], ["Si", 0.5, 0.1667, 0.4852], ["Si", 0.6667, 0.5, 0.4852], ["Si", 0.8333, 0.8333, 0.4852], ["Si", 0.6667, 1.0, 0.4852], ["Si", 0.8333, 0.3333, 0.4852], ["Si", 0.0, 0.6667, 0.4852], ["Si", 0.0, 0.1667, 0.4852], ["C", 0.1667, 0.6667, 0.4716], ["C", 0.3333, 0.0, 0.4716], ["C", 0.1667, 0.1667, 0.4716], ["C", 0.3333, 0.5, 0.4716], ["C", 0.5, 0.8333, 0.4716], ["C", 0.5, 0.3333, 0.4716], ["C", 0.6667, 0.6667, 0.4716], ["C", 0.8333, 0.0, 0.4716], ["C", 0.6667, 0.1667, 0.4716], ["C", 0.8333, 0.5, 0.4716], ["C", 0.0, 0.8333, 0.4716], ["C", 0.0, 0.3333, 0.4716], ["Si", 0.1667, 0.6667, 0.4306], ["Si", 0.3333, 0.0, 0.4306], ["Si", 0.1667, 0.1667, 0.4306], ["Si", 0.3333, 0.5, 0.4306], ["Si", 0.5, 0.8333, 0.4306], ["Si", 0.5, 0.3333, 0.4306], ["Si", 0.6667, 0.6667, 0.4306], ["Si", 0.8333, 0.0, 0.4306], ["Si", 0.6667, 0.1667, 0.4306], ["Si", 0.8333, 0.5, 0.4306], ["Si", 0.0, 0.8333, 0.4306], ["Si", 0.0, 0.3333, 0.4306], ["C", 1.0, 0.5, 0.4171], ["C", 0.1667, 0.8333, 0.4171], ["C", 0.0, 0.0, 0.4171], ["C", 0.1667, 0.3333, 0.4171], ["C", 0.3333, 0.6667, 0.4171], ["C", 0.3333, 0.1667, 0.4171], ["C", 0.5, 0.5, 0.4171], ["C", 0.6667, 0.8333, 0.4171], ["C", 0.5, 1.0, 0.4171], ["C", 0.6667, 0.3333, 0.4171], ["C", 0.8333, 0.6667, 0.4171], ["C", 0.8333, 0.1667, 0.4171], ["Si", 1.0, 0.5, 0.376], ["Si", 0.1667, 0.8333, 0.376], ["Si", 0.0, 0.0, 0.376], ["Si", 0.1667, 0.3333, 0.376], ["Si", 0.3333, 0.6667, 0.376], ["Si", 0.3333, 0.1667, 0.376], ["Si", 0.5, 0.5, 0.376], ["Si", 0.6667, 0.8333, 0.376], ["Si", 0.5, 1.0, 0.376], ["Si", 0.6667, 0.3333, 0.376], ["Si", 0.8333, 0.6667, 0.376], ["Si", 0.8333, 0.1667, 0.376], ["C", 0.1667, 0.6667, 0.3623], ["C", 0.3333, 0.0, 0.3623], ["C", 0.1667, 0.1667, 0.3623], ["C", 0.3333, 0.5, 0.3623], ["C", 0.5, 0.8333, 0.3623], ["C", 0.5, 0.3333, 0.3623], ["C", 0.6667, 0.6667, 0.3623], ["C", 0.8333, 0.0, 0.3623], ["C", 0.6667, 0.1667, 0.3623], ["C", 0.8333, 0.5, 0.3623], ["C", 0.0, 0.8333, 0.3623], ["C", 0.0, 0.3333, 0.3623], ["H", 0.1667, 0.6667, 0.3391], ["H", 0.3333, 0.0, 0.3391], ["H", 0.1667, 0.1667, 0.3391], ["H", 0.3333, 0.5, 0.3391], ["H", 0.5, 0.8333, 0.3391], ["H", 0.5, 0.3333, 0.3391], ["H", 0.6667, 0.6667, 0.3391], ["H", 0.8333, 0.0, 0.3391], ["H", 0.6667, 0.1667, 0.3391], ["H", 0.8333, 0.5, 0.3391], ["H", 0.0, 0.8333, 0.3391], ["H", 0.0, 0.3333, 0.3391], ["Si", 0.001, 0.502, 0.9992], ["Si", 0.1678, 0.8343, 0.9997], ["Si", 0.9969, 0.9996, 0.998], ["Si", 0.1612, 0.3326, 0.9981], ["Si", 0.3364, 0.6727, 0.9997], ["Si", 0.3312, 0.1692, 0.999], ["Si", 0.5006, 0.5029, 0.0079], ["Si", 0.6693, 0.8427, 0.0003], ["Si", 0.5013, 0.0013, 0.9991], ["Si", 0.6638, 0.3313, 0.0001], ["Si", 0.8379, 0.6693, 0.9983], ["Si", 0.8344, 0.1693, 0.9994], ["C", 0.1676, 0.6673, 0.0136], ["C", 0.3342, 0.0034, 0.0128], ["C", 0.1641, 0.1673, 0.0122], ["C", 0.3317, 0.5007, 0.0126], ["C", 0.5008, 0.8354, 0.0143], ["C", 0.4995, 0.3346, 0.0141], ["C", 0.6695, 0.6709, 0.0124], ["C", 0.836, 0.0044, 0.0139], ["C", 0.6671, 0.1682, 0.0136], ["C", 0.8321, 0.5005, 0.0127], ["C", 0.0001, 0.8352, 0.0131], ["C", 0.9996, 0.3359, 0.0135], ["Si", 0.1667, 0.6669, 0.0544], ["Si", 0.3332, 0.0004, 0.054], ["Si", 0.1652, 0.1659, 0.0538], ["Si", 0.3318, 0.4998, 0.055], ["Si", 0.5, 0.8344, 0.0547], ["Si", 0.4998, 0.3325, 0.0555], ["Si", 0.6683, 0.6683, 0.055], ["Si", 0.8342, 0.0015, 0.0545], ["Si", 0.6672, 0.1668, 0.0544], ["Si", 0.8338, 0.5001, 0.0541], ["Si", 0.0003, 0.8339, 0.0541], ["Si", 0.9995, 0.3334, 0.0543], ["C", 0.1667, 0.5, 0.0682], ["C", 0.3333, 0.8333, 0.0682], ["C", 0.1667, 1.0, 0.0682], ["C", 0.3333, 0.3333, 0.0682], ["C", 0.5, 0.6667, 0.0682], ["C", 0.5, 0.1667, 0.0682], ["C", 0.6667, 0.5, 0.0682], ["C", 0.8333, 0.8333, 0.0682], ["C", 0.6667, 1.0, 0.0682], ["C", 0.8333, 0.3333, 0.0682], ["C", 0.0, 0.6667, 0.0682], ["C", 0.0, 0.1667, 0.0682], ["Si", 0.1667, 0.5, 0.1092], ["Si", 0.3333, 0.8333, 0.1092], ["Si", 0.1667, 1.0, 0.1092], ["Si", 0.3333, 0.3333, 0.1092], ["Si", 0.5, 0.6667, 0.1092], ["Si", 0.5, 0.1667, 0.1092], ["Si", 0.6667, 0.5, 0.1092], ["Si", 0.8333, 0.8333, 0.1092], ["Si", 0.6667, 1.0, 0.1092], ["Si", 0.8333, 0.3333, 0.1092], ["Si", 0.0, 0.6667, 0.1092], ["Si", 0.0, 0.1667, 0.1092], ["C", 0.1667, 0.6667, 0.1229], ["C", 0.3333, 0.0, 0.1229], ["C", 0.1667, 0.1667, 0.1229], ["C", 0.3333, 0.5, 0.1229], ["C", 0.5, 0.8333, 0.1229], ["C", 0.5, 0.3333, 0.1229], ["C", 0.6667, 0.6667, 0.1229], ["C", 0.8333, 0.0, 0.1229], ["C", 0.6667, 0.1667, 0.1229], ["C", 0.8333, 0.5, 0.1229], ["C", 0.0, 0.8333, 0.1229], ["C", 0.0, 0.3333, 0.1229], ["Si", 0.1667, 0.6667, 0.1639], ["Si", 0.3333, 0.0, 0.1639], ["Si", 0.1667, 0.1667, 0.1639], ["Si", 0.3333, 0.5, 0.1639], ["Si", 0.5, 0.8333, 0.1639], ["Si", 0.5, 0.3333, 0.1639], ["Si", 0.6667, 0.6667, 0.1639], ["Si", 0.8333, 0.0, 0.1639], ["Si", 0.6667, 0.1667, 0.1639], ["Si", 0.8333, 0.5, 0.1639], ["Si", 0.0, 0.8333, 0.1639], ["Si", 0.0, 0.3333, 0.1639], ["C", 1.0, 0.5, 0.1774], ["C", 0.1667, 0.8333, 0.1774], ["C", 0.0, 0.0, 0.1774], ["C", 0.1667, 0.3333, 0.1774], ["C", 0.3333, 0.6667, 0.1774], ["C", 0.3333, 0.1667, 0.1774], ["C", 0.5, 0.5, 0.1774], ["C", 0.6667, 0.8333, 0.1774], ["C", 0.5, 1.0, 0.1774], ["C", 0.6667, 0.3333, 0.1774], ["C", 0.8333, 0.6667, 0.1774], ["C", 0.8333, 0.1667, 0.1774], ["Si", 1.0, 0.5, 0.2185], ["Si", 0.1667, 0.8333, 0.2185], ["Si", 0.0, 0.0, 0.2185], ["Si", 0.1667, 0.3333, 0.2185], ["Si", 0.3333, 0.6667, 0.2185], ["Si", 0.3333, 0.1667, 0.2185], ["Si", 0.5, 0.5, 0.2185], ["Si", 0.6667, 0.8333, 0.2185], ["Si", 0.5, 1.0, 0.2185], ["Si", 0.6667, 0.3333, 0.2185], ["Si", 0.8333, 0.6667, 0.2185], ["Si", 0.8333, 0.1667, 0.2185], ["C", 0.1667, 0.6667, 0.2322], ["C", 0.3333, 0.0, 0.2322], ["C", 0.1667, 0.1667, 0.2322], ["C", 0.3333, 0.5, 0.2322], ["C", 0.5, 0.8333, 0.2322], ["C", 0.5, 0.3333, 0.2322], ["C", 0.6667, 0.6667, 0.2322], ["C", 0.8333, 0.0, 0.2322], ["C", 0.6667, 0.1667, 0.2322], ["C", 0.8333, 0.5, 0.2322], ["C", 0.0, 0.8333, 0.2322], ["C", 0.0, 0.3333, 0.2322], ["H", 0.1667, 0.6667, 0.2554], ["H", 0.3333, 0.0, 0.2554], ["H", 0.1667, 0.1667, 0.2554], ["H", 0.3333, 0.5, 0.2554], ["H", 0.5, 0.8333, 0.2554], ["H", 0.5, 0.3333, 0.2554], ["H", 0.6667, 0.6667, 0.2554], ["H", 0.8333, 0.0, 0.2554], ["H", 0.6667, 0.1667, 0.2554], ["H", 0.8333, 0.5, 0.2554], ["H", 0.0, 0.8333, 0.2554], ["H", 0.0, 0.3333, 0.2554], ["Zr", 0.199, 0.6853, 0.9332], ["Mg", 0.3306, 0.9962, 0.706], ["Mg", 0.8026, 0.4887, 0.9437], ["O", 0.3449, 0.1942, 0.9644], ["O", 0.9818, 0.9847, 0.9624], ["Mg", 0.38, 0.5171, 0.6583], ["Zr", 0.612, 0.9828, 0.7656], ["O", 0.6307, 0.7613, 0.9166], ["Mg", 0.1862, 0.1557, 0.8099], ["O", 0.3024, 0.2713, 0.9043], ["O", 0.5764, 0.5283, 0.7404], ["O", 0.9863, 0.3911, 0.7974], ["O", 0.734, 0.4385, 0.8042], ["O", 0.4867, 0.5436, 0.8617], ["Zr", 0.5796, 0.254, 0.8197], ["O", 0.8452, 0.6694, 0.963], ["O", 0.1702, 0.0051, 0.6851], ["O", 0.6769, 0.8527, 0.6302], ["O", 0.0309, 0.3476, 0.7322], ["O", 0.7913, 0.4062, 0.7354], ["O", 0.3717, 0.8169, 0.9121], ["Zr", 0.8161, 0.9603, 0.929], ["O", 0.1773, 0.9931, 0.8678], ["O", 0.181, 0.2681, 0.8456], ["O", 0.8312, 0.1697, 0.6312], ["O", 0.312, 0.3412, 0.6841], ["O", 0.3349, 0.1665, 0.6297], ["O", 0.6845, 0.0296, 0.9139], ["O", 0.5374, 0.0904, 0.7917], ["Zr", 0.177, 0.6944, 0.6605], ["O", 0.1689, 0.9145, 0.7395], ["Mg", 0.4822, 0.825, 0.7103], ["Zr", 0.0292, 0.8297, 0.7733], ["O", 0.5196, 0.1819, 0.6912], ["Zr", 0.8131, 0.5269, 0.6577], ["O", 0.1426, 0.5027, 0.6804], ["Mg", 0.1189, 0.5938, 0.814], ["Mg", 0.2436, 0.9137, 0.8349], ["O", 0.1481, 0.3402, 0.9635], ["Mg", 0.9732, 0.4789, 0.7097], ["O", 0.9107, 0.874, 0.9026], ["Mg", 0.4259, 0.3814, 0.7709], ["O", 0.6407, 0.4673, 0.9145], ["O", 0.8632, 0.7718, 0.7443], ["Mg", 0.8093, 0.9215, 0.8197], ["O", 0.4271, 0.9471, 0.8537], ["Mg", 0.8513, 0.1798, 0.7106], ["O", 0.2079, 0.9866, 0.7979], ["O", 0.1666, 0.821, 0.6297], ["O", 0.5116, 0.5568, 0.7956], ["Mg", 0.0113, 0.8362, 0.9411], ["O", 0.3446, 0.6822, 0.9646], ["O", 0.9932, 0.6519, 0.6857], ["Mg", 0.8586, 0.6226, 0.8255], ["Mg", 0.1635, 0.3583, 0.7032], ["Mg", 0.3554, 0.0404, 0.7653], ["O", 0.1696, 0.3341, 0.6313], ["Mg", 0.5958, 0.0753, 0.8806], ["O", 0.8311, 0.3341, 0.6794], ["Mg", 0.517, 0.839, 0.9395], ["O", 0.6472, 0.3227, 0.9645], ["O", 0.4993, 0.6932, 0.6829], ["O", 0.515, 0.0045, 0.6306], ["O", 0.809, 0.6139, 0.8667], ["O", 0.8365, 0.8406, 0.687], ["Mg", 0.5028, 0.8273, 0.652], ["Mg", 0.6629, 0.1615, 0.9408], ["Mg", 0.0064, 0.7822, 0.8759], ["O", 0.9977, 0.5098, 0.631], ["O", 0.5051, 0.5074, 0.6301], ["Mg", 0.7487, 0.4184, 0.8851], ["O", 0.9984, 0.5044, 0.9633], ["Zr", 0.6689, 0.705, 0.7699], ["O", 0.673, 0.5119, 0.6868], ["O", 0.6879, 0.8468, 0.8544], ["O", 0.4108, 0.2838, 0.8155], ["Zr", 0.0026, 0.3331, 0.9324], ["O", 0.9741, 0.0802, 0.7995], ["O", 0.31, 0.6241, 0.8251], ["O", 0.837, 0.173, 0.9636], ["O", 0.9863, 0.1616, 0.9084], ["O", 0.4852, 0.1327, 0.9098], ["O", 0.6787, 0.8596, 0.9657], ["Zr", 0.2003, 0.1634, 0.6599], ["O", 0.452, 0.9557, 0.738], ["Zr", 0.8392, 0.9785, 0.66], ["O", 0.8065, 0.1223, 0.752], ["Zr", 0.5992, 0.3608, 0.7205], ["O", 0.1623, 0.8236, 0.9647], ["Mg", 0.8678, 0.4521, 0.7744], ["O", 0.6281, 0.862, 0.7975], ["O", 0.1055, 0.7808, 0.9103], ["Mg", 0.0042, 0.8449, 0.7075], ["Zr", 0.6699, 0.6888, 0.8817], ["O", 0.4409, 0.2344, 0.7483], ["O", 0.0276, 0.6493, 0.7801], ["O", 0.8352, 0.6697, 0.629], ["O", 0.6065, 0.8087, 0.7407], ["Mg", 0.6517, 0.6774, 0.7038], ["Mg", 0.0027, 0.3403, 0.652], ["O", 0.6864, 0.0222, 0.6824], ["Zr", 0.6406, 0.1661, 0.6603], ["O", 0.0066, 0.0174, 0.6308], ["Mg", 0.4936, 0.8115, 0.8368], ["O", 0.9984, 0.1752, 0.6807], ["O", 0.2252, 0.3232, 0.7819], ["Zr", 0.4625, 0.2856, 0.9281], ["O", 0.0688, 0.7195, 0.8379], ["O", 0.1357, 0.5041, 0.911], ["O", 0.6638, 0.2574, 0.8578], ["O", 0.33, 0.668, 0.6313], ["O", 0.5135, 0.0005, 0.9645], ["O", 0.8383, 0.7675, 0.8017], ["Mg", 0.3116, 0.9419, 0.8939], ["O", 0.6797, 0.3386, 0.6308], ["Zr", 0.1358, 0.1515, 0.8817], ["Zr", 0.3613, 0.4668, 0.8287], ["Zr", 0.0143, 0.2557, 0.7746], ["O", 0.824, 0.3496, 0.9176], ["O", 0.3487, 0.8427, 0.682]]}, "structure_after_r2scan": {"lattice_angstrom": [[9.228, 5.328, 0.0], [-9.228, 5.328, 0.0], [0.0, 0.0, 46.097]], "sites_fractional": [["Si", 0.9985, 0.5011, 0.5946], ["Si", 0.166, 0.8314, 0.5948], ["Si", 0.0018, 0.002, 0.5944], ["Si", 0.1686, 0.3333, 0.5955], ["Si", 0.3307, 0.6633, 0.5948], ["Si", 0.3348, 0.1663, 0.5945], ["Si", 0.501, 0.5001, 0.5958], ["Si", 0.667, 0.8331, 0.5943], ["Si", 0.4993, 0.9979, 0.5945], ["Si", 0.666, 0.3331, 0.594], ["Si", 0.8327, 0.6683, 0.5939], ["Si", 0.8317, 0.1653, 0.5949], ["C", 0.1658, 0.6651, 0.5809], ["C", 0.3333, 0.9985, 0.5813], ["C", 0.1678, 0.1673, 0.5811], ["C", 0.333, 0.4992, 0.5813], ["C", 0.4985, 0.831, 0.5814], ["C", 0.5007, 0.3332, 0.5811], ["C", 0.6667, 0.6674, 0.5809], ["C", 0.8339, 0.0004, 0.5811], ["C", 0.6659, 0.1658, 0.5812], ["C", 0.8326, 0.5001, 0.5809], ["C", 0.0008, 0.8348, 0.5813], ["C", 0.9997, 0.3333, 0.582], ["Si", 0.1665, 0.6661, 0.54], ["Si", 0.3333, 0.9996, 0.5402], ["Si", 0.1669, 0.167, 0.5401], ["Si", 0.3331, 0.4997, 0.5403], ["Si", 0.4994, 0.8325, 0.5401], ["Si", 0.5001, 0.3334, 0.5402], ["Si", 0.6664, 0.6667, 0.5401], ["Si", 0.8336, 0.0001, 0.54], ["Si", 0.6664, 0.1665, 0.54], ["Si", 0.8331, 0.4999, 0.5399], ["Si", 0.0002, 0.8338, 0.5401], ["Si", 0.0002, 0.3334, 0.5404], ["C", 0.1667, 0.5, 0.5263], ["C", 0.3333, 0.8333, 0.5263], ["C", 0.1667, 1.0, 0.5263], ["C", 0.3333, 0.3333, 0.5263], ["C", 0.5, 0.6667, 0.5263], ["C", 0.5, 0.1667, 0.5263], ["C", 0.6667, 0.5, 0.5263], ["C", 0.8333, 0.8333, 0.5263], ["C", 0.6667, 1.0, 0.5263], ["C", 0.8333, 0.3333, 0.5263], ["C", 0.0, 0.6667, 0.5263], ["C", 0.0, 0.1667, 0.5263], ["Si", 0.1667, 0.5, 0.4852], ["Si", 0.3333, 0.8333, 0.4852], ["Si", 0.1667, 1.0, 0.4852], ["Si", 0.3333, 0.3333, 0.4852], ["Si", 0.5, 0.6667, 0.4852], ["Si", 0.5, 0.1667, 0.4852], ["Si", 0.6667, 0.5, 0.4852], ["Si", 0.8333, 0.8333, 0.4852], ["Si", 0.6667, 1.0, 0.4852], ["Si", 0.8333, 0.3333, 0.4852], ["Si", 0.0, 0.6667, 0.4852], ["Si", 0.0, 0.1667, 0.4852], ["C", 0.1667, 0.6667, 0.4716], ["C", 0.3333, 0.0, 0.4716], ["C", 0.1667, 0.1667, 0.4716], ["C", 0.3333, 0.5, 0.4716], ["C", 0.5, 0.8333, 0.4716], ["C", 0.5, 0.3333, 0.4716], ["C", 0.6667, 0.6667, 0.4716], ["C", 0.8333, 0.0, 0.4716], ["C", 0.6667, 0.1667, 0.4716], ["C", 0.8333, 0.5, 0.4716], ["C", 0.0, 0.8333, 0.4716], ["C", 0.0, 0.3333, 0.4716], ["Si", 0.1667, 0.6667, 0.4306], ["Si", 0.3333, 0.0, 0.4306], ["Si", 0.1667, 0.1667, 0.4306], ["Si", 0.3333, 0.5, 0.4306], ["Si", 0.5, 0.8333, 0.4306], ["Si", 0.5, 0.3333, 0.4306], ["Si", 0.6667, 0.6667, 0.4306], ["Si", 0.8333, 0.0, 0.4306], ["Si", 0.6667, 0.1667, 0.4306], ["Si", 0.8333, 0.5, 0.4306], ["Si", 0.0, 0.8333, 0.4306], ["Si", 0.0, 0.3333, 0.4306], ["C", 1.0, 0.5, 0.4171], ["C", 0.1667, 0.8333, 0.4171], ["C", 0.0, 0.0, 0.4171], ["C", 0.1667, 0.3333, 0.4171], ["C", 0.3333, 0.6667, 0.4171], ["C", 0.3333, 0.1667, 0.4171], ["C", 0.5, 0.5, 0.4171], ["C", 0.6667, 0.8333, 0.4171], ["C", 0.5, 1.0, 0.4171], ["C", 0.6667, 0.3333, 0.4171], ["C", 0.8333, 0.6667, 0.4171], ["C", 0.8333, 0.1667, 0.4171], ["Si", 1.0, 0.5, 0.376], ["Si", 0.1667, 0.8333, 0.376], ["Si", 0.0, 0.0, 0.376], ["Si", 0.1667, 0.3333, 0.376], ["Si", 0.3333, 0.6667, 0.376], ["Si", 0.3333, 0.1667, 0.376], ["Si", 0.5, 0.5, 0.376], ["Si", 0.6667, 0.8333, 0.376], ["Si", 0.5, 1.0, 0.376], ["Si", 0.6667, 0.3333, 0.376], ["Si", 0.8333, 0.6667, 0.376], ["Si", 0.8333, 0.1667, 0.376], ["C", 0.1667, 0.6667, 0.3623], ["C", 0.3333, 0.0, 0.3623], ["C", 0.1667, 0.1667, 0.3623], ["C", 0.3333, 0.5, 0.3623], ["C", 0.5, 0.8333, 0.3623], ["C", 0.5, 0.3333, 0.3623], ["C", 0.6667, 0.6667, 0.3623], ["C", 0.8333, 0.0, 0.3623], ["C", 0.6667, 0.1667, 0.3623], ["C", 0.8333, 0.5, 0.3623], ["C", 0.0, 0.8333, 0.3623], ["C", 0.0, 0.3333, 0.3623], ["H", 0.1667, 0.6667, 0.3391], ["H", 0.3333, 0.0, 0.3391], ["H", 0.1667, 0.1667, 0.3391], ["H", 0.3333, 0.5, 0.3391], ["H", 0.5, 0.8333, 0.3391], ["H", 0.5, 0.3333, 0.3391], ["H", 0.6667, 0.6667, 0.3391], ["H", 0.8333, 0.0, 0.3391], ["H", 0.6667, 0.1667, 0.3391], ["H", 0.8333, 0.5, 0.3391], ["H", 0.0, 0.8333, 0.3391], ["H", 0.0, 0.3333, 0.3391], ["Si", 0.0002, 0.4994, 0.9992], ["Si", 0.1679, 0.8323, 0.9996], ["Si", 0.9957, 0.9967, 0.9982], ["Si", 0.1608, 0.33, 0.9983], ["Si", 0.336, 0.67, 0.9998], ["Si", 0.3298, 0.1656, 0.9995], ["Si", 0.4996, 0.5003, 0.0073], ["Si", 0.6678, 0.8393, 0.0001], ["Si", 0.5002, 0.9986, 0.9991], ["Si", 0.6624, 0.3285, 0.9999], ["Si", 0.8367, 0.6665, 0.9981], ["Si", 0.8332, 0.1666, 0.9995], ["C", 0.1669, 0.6652, 0.0134], ["C", 0.3336, 0.0006, 0.013], ["C", 0.1631, 0.1648, 0.0124], ["C", 0.331, 0.4984, 0.0127], ["C", 0.5001, 0.8331, 0.0142], ["C", 0.4984, 0.3323, 0.014], ["C", 0.6688, 0.6685, 0.0123], ["C", 0.8346, 0.0016, 0.0138], ["C", 0.6661, 0.1659, 0.0135], ["C", 0.8312, 0.498, 0.0125], ["C", 0.9998, 0.8327, 0.0129], ["C", 0.9988, 0.3336, 0.0135], ["Si", 0.1667, 0.6666, 0.0542], ["Si", 0.333, 0.9997, 0.054], ["Si", 0.1648, 0.1654, 0.0538], ["Si", 0.332, 0.4994, 0.0549], ["Si", 0.4999, 0.834, 0.0545], ["Si", 0.4997, 0.3325, 0.0554], ["Si", 0.6679, 0.6676, 0.0549], ["Si", 0.8339, 0.001, 0.0543], ["Si", 0.667, 0.1665, 0.0543], ["Si", 0.8336, 0.4996, 0.0539], ["Si", 0.0002, 0.8333, 0.0539], ["Si", 0.9993, 0.3329, 0.0542], ["C", 0.1667, 0.5, 0.0682], ["C", 0.3333, 0.8333, 0.0682], ["C", 0.1667, 1.0, 0.0682], ["C", 0.3333, 0.3333, 0.0682], ["C", 0.5, 0.6667, 0.0682], ["C", 0.5, 0.1667, 0.0682], ["C", 0.6667, 0.5, 0.0682], ["C", 0.8333, 0.8333, 0.0682], ["C", 0.6667, 1.0, 0.0682], ["C", 0.8333, 0.3333, 0.0682], ["C", 0.0, 0.6667, 0.0682], ["C", 0.0, 0.1667, 0.0682], ["Si", 0.1667, 0.5, 0.1092], ["Si", 0.3333, 0.8333, 0.1092], ["Si", 0.1667, 1.0, 0.1092], ["Si", 0.3333, 0.3333, 0.1092], ["Si", 0.5, 0.6667, 0.1092], ["Si", 0.5, 0.1667, 0.1092], ["Si", 0.6667, 0.5, 0.1092], ["Si", 0.8333, 0.8333, 0.1092], ["Si", 0.6667, 1.0, 0.1092], ["Si", 0.8333, 0.3333, 0.1092], ["Si", 0.0, 0.6667, 0.1092], ["Si", 0.0, 0.1667, 0.1092], ["C", 0.1667, 0.6667, 0.1229], ["C", 0.3333, 0.0, 0.1229], ["C", 0.1667, 0.1667, 0.1229], ["C", 0.3333, 0.5, 0.1229], ["C", 0.5, 0.8333, 0.1229], ["C", 0.5, 0.3333, 0.1229], ["C", 0.6667, 0.6667, 0.1229], ["C", 0.8333, 0.0, 0.1229], ["C", 0.6667, 0.1667, 0.1229], ["C", 0.8333, 0.5, 0.1229], ["C", 0.0, 0.8333, 0.1229], ["C", 0.0, 0.3333, 0.1229], ["Si", 0.1667, 0.6667, 0.1639], ["Si", 0.3333, 0.0, 0.1639], ["Si", 0.1667, 0.1667, 0.1639], ["Si", 0.3333, 0.5, 0.1639], ["Si", 0.5, 0.8333, 0.1639], ["Si", 0.5, 0.3333, 0.1639], ["Si", 0.6667, 0.6667, 0.1639], ["Si", 0.8333, 0.0, 0.1639], ["Si", 0.6667, 0.1667, 0.1639], ["Si", 0.8333, 0.5, 0.1639], ["Si", 0.0, 0.8333, 0.1639], ["Si", 0.0, 0.3333, 0.1639], ["C", 1.0, 0.5, 0.1774], ["C", 0.1667, 0.8333, 0.1774], ["C", 0.0, 0.0, 0.1774], ["C", 0.1667, 0.3333, 0.1774], ["C", 0.3333, 0.6667, 0.1774], ["C", 0.3333, 0.1667, 0.1774], ["C", 0.5, 0.5, 0.1774], ["C", 0.6667, 0.8333, 0.1774], ["C", 0.5, 1.0, 0.1774], ["C", 0.6667, 0.3333, 0.1774], ["C", 0.8333, 0.6667, 0.1774], ["C", 0.8333, 0.1667, 0.1774], ["Si", 1.0, 0.5, 0.2185], ["Si", 0.1667, 0.8333, 0.2185], ["Si", 0.0, 0.0, 0.2185], ["Si", 0.1667, 0.3333, 0.2185], ["Si", 0.3333, 0.6667, 0.2185], ["Si", 0.3333, 0.1667, 0.2185], ["Si", 0.5, 0.5, 0.2185], ["Si", 0.6667, 0.8333, 0.2185], ["Si", 0.5, 1.0, 0.2185], ["Si", 0.6667, 0.3333, 0.2185], ["Si", 0.8333, 0.6667, 0.2185], ["Si", 0.8333, 0.1667, 0.2185], ["C", 0.1667, 0.6667, 0.2322], ["C", 0.3333, 0.0, 0.2322], ["C", 0.1667, 0.1667, 0.2322], ["C", 0.3333, 0.5, 0.2322], ["C", 0.5, 0.8333, 0.2322], ["C", 0.5, 0.3333, 0.2322], ["C", 0.6667, 0.6667, 0.2322], ["C", 0.8333, 0.0, 0.2322], ["C", 0.6667, 0.1667, 0.2322], ["C", 0.8333, 0.5, 0.2322], ["C", 0.0, 0.8333, 0.2322], ["C", 0.0, 0.3333, 0.2322], ["H", 0.1667, 0.6667, 0.2554], ["H", 0.3333, 0.0, 0.2554], ["H", 0.1667, 0.1667, 0.2554], ["H", 0.3333, 0.5, 0.2554], ["H", 0.5, 0.8333, 0.2554], ["H", 0.5, 0.3333, 0.2554], ["H", 0.6667, 0.6667, 0.2554], ["H", 0.8333, 0.0, 0.2554], ["H", 0.6667, 0.1667, 0.2554], ["H", 0.8333, 0.5, 0.2554], ["H", 0.0, 0.8333, 0.2554], ["H", 0.0, 0.3333, 0.2554], ["Zr", 0.1954, 0.676, 0.9337], ["Mg", 0.3225, 0.9825, 0.7056], ["Mg", 0.7999, 0.4836, 0.9431], ["O", 0.3405, 0.1835, 0.9648], ["O", 0.9787, 0.9791, 0.9626], ["Mg", 0.3728, 0.5044, 0.6578], ["Zr", 0.5945, 0.9519, 0.765], ["O", 0.6401, 0.7503, 0.9159], ["Mg", 0.1632, 0.1158, 0.8106], ["O", 0.2777, 0.2198, 0.9049], ["O", 0.5534, 0.4961, 0.7418], ["O", 0.9631, 0.3545, 0.7976], ["O", 0.7137, 0.4037, 0.8045], ["O", 0.4506, 0.4975, 0.8636], ["Zr", 0.5601, 0.2182, 0.8202], ["O", 0.8438, 0.6648, 0.9626], ["O", 0.1633, 0.9947, 0.6849], ["O", 0.6709, 0.8456, 0.6301], ["O", 0.017, 0.3262, 0.7328], ["O", 0.7726, 0.3782, 0.7349], ["O", 0.3669, 0.8083, 0.9117], ["Zr", 0.8145, 0.9513, 0.9288], ["O", 0.1634, 0.9613, 0.8654], ["O", 0.1562, 0.2276, 0.8458], ["O", 0.8276, 0.1638, 0.6309], ["O", 0.3042, 0.3298, 0.6845], ["O", 0.3318, 0.1625, 0.6298], ["O", 0.6762, 0.0138, 0.9144], ["O", 0.521, 0.0593, 0.7914], ["Zr", 0.1678, 0.6832, 0.6598], ["O", 0.1473, 0.8863, 0.7386], ["Mg", 0.4439, 0.7803, 0.7119], ["Zr", 0.0056, 0.7941, 0.7718], ["O", 0.5104, 0.1652, 0.6905], ["Zr", 0.8027, 0.5184, 0.6579], ["O", 0.1344, 0.4932, 0.6814], ["Mg", 0.0965, 0.5576, 0.8133], ["Mg", 0.224, 0.8758, 0.8337], ["O", 0.148, 0.3351, 0.9636], ["Mg", 0.961, 0.4651, 0.7099], ["O", 0.9369, 0.894, 0.9022], ["Mg", 0.4063, 0.3446, 0.7718], ["O", 0.6225, 0.4499, 0.9128], ["O", 0.8378, 0.7404, 0.7434], ["Mg", 0.7876, 0.8838, 0.8196], ["O", 0.4137, 0.9205, 0.8524], ["Mg", 0.8388, 0.1647, 0.7106], ["O", 0.1842, 0.948, 0.7971], ["O", 0.163, 0.8162, 0.6299], ["O", 0.4904, 0.521, 0.7971], ["Mg", 0.0144, 0.834, 0.9414], ["O", 0.344, 0.6768, 0.9646], ["O", 0.9836, 0.641, 0.6854], ["Mg", 0.8368, 0.5893, 0.8255], ["Mg", 0.1531, 0.3447, 0.7034], ["Mg", 0.3351, 0.0085, 0.7652], ["O", 0.1674, 0.3307, 0.6314], ["Mg", 0.5807, 0.0457, 0.8808], ["O", 0.8249, 0.3257, 0.6787], ["Mg", 0.5145, 0.8346, 0.9396], ["O", 0.6448, 0.3184, 0.9642], ["O", 0.4893, 0.6768, 0.6831], ["O", 0.5095, 0.9969, 0.6305], ["O", 0.7919, 0.593, 0.867], ["O", 0.8286, 0.8311, 0.6867], ["Mg", 0.4979, 0.8193, 0.6534], ["Mg", 0.6615, 0.1544, 0.9408], ["Mg", 0.9937, 0.7571, 0.8753], ["O", 0.9941, 0.5037, 0.631], ["O", 0.5027, 0.5014, 0.6301], ["Mg", 0.7339, 0.3923, 0.885], ["O", 0.9979, 0.5002, 0.9631], ["Zr", 0.6442, 0.6695, 0.7706], ["O", 0.6641, 0.4994, 0.6877], ["O", 0.6609, 0.7999, 0.8538], ["O", 0.3903, 0.2459, 0.8154], ["Zr", 0.0009, 0.3258, 0.9328], ["O", 0.9518, 0.0431, 0.7989], ["O", 0.2884, 0.5885, 0.8245], ["O", 0.8349, 0.1691, 0.9637], ["O", 0.9751, 0.1546, 0.9085], ["O", 0.4796, 0.1168, 0.9095], ["O", 0.6745, 0.8529, 0.9654], ["Zr", 0.1948, 0.1541, 0.6597], ["O", 0.4287, 0.921, 0.7387], ["Zr", 0.8339, 0.97, 0.6596], ["O", 0.7888, 0.093, 0.7513], ["Zr", 0.582, 0.3392, 0.7201], ["O", 0.1644, 0.8221, 0.9645], ["Mg", 0.8465, 0.4171, 0.7741], ["O", 0.6078, 0.83, 0.7972], ["O", 0.0897, 0.757, 0.9105], ["Mg", 0.9945, 0.8288, 0.7059], ["Zr", 0.6355, 0.6411, 0.8821], ["O", 0.4218, 0.2018, 0.7472], ["O", 0.0093, 0.6152, 0.7782], ["O", 0.832, 0.6646, 0.6294], ["O", 0.5816, 0.7733, 0.7407], ["Mg", 0.6464, 0.669, 0.7047], ["Mg", 0.9969, 0.3325, 0.652], ["O", 0.6821, 0.0141, 0.6811], ["Zr", 0.6362, 0.1574, 0.6594], ["O", 0.0029, 0.0123, 0.6306], ["Mg", 0.4732, 0.7762, 0.8358], ["O", 0.9922, 0.1655, 0.6803], ["O", 0.2052, 0.2888, 0.7829], ["Zr", 0.4495, 0.2642, 0.9279], ["O", 0.0473, 0.6818, 0.8374], ["O", 0.1379, 0.496, 0.9118], ["O", 0.6509, 0.2293, 0.8581], ["O", 0.3258, 0.6624, 0.6313], ["O", 0.5113, 0.9962, 0.9645], ["O", 0.8177, 0.7314, 0.8012], ["Mg", 0.2992, 0.9263, 0.8925], ["O", 0.6753, 0.3325, 0.6306], ["Zr", 0.1067, 0.1091, 0.8826], ["Zr", 0.3326, 0.426, 0.8289], ["Zr", 0.9956, 0.2226, 0.7746], ["O", 0.8201, 0.3419, 0.9177], ["O", 0.3381, 0.8271, 0.6823]]}, "definitions": "The barrier for holes is the channel's valence edge less the insulator's, and that for electrons is the insulator's conduction edge less the channel's. By our own rule, the glass's valence edge passes over one filled level for every 20 anions, which in oxides usually puts it 0.2 to 0.7 eV under the highest, and with nitrogen can put it further. Its conduction edge passes over up to as many empty levels that are spread over fewer than ten atoms.", "run_times": ["r²SCAN and HSE06 on the channel's crystal (8 atoms): 8 s on 16 vCPUs (Intel Xeon).", "melt, quench and vibrations of the glass with PET-MAD, 6 runs (113 atoms): 1,947 to 2,046 s each on 4 vCPUs (AMD EPYC).", "r²SCAN relaxation of the glass in the DFT code, 6 runs (113 atoms): 136 to 338 s each on 16 vCPUs (AMD EPYC, Intel Xeon).", "levels of the glass in the DFT code, once with HSE06 and twice with dielectric-dependent PBE0, 6 runs (113 atoms): 216 to 600 s each on 16 vCPUs (AMD EPYC, Intel Xeon).", "melt and quench of the insulator on the channel with PET-MAD, 10 runs (288 atoms): 755 to 1,910 s each on 16 vCPUs (AMD EPYC, Intel Xeon).", "r²SCAN relaxation of the stack in the DFT code, 10 runs (384 atoms): 189 to 388 s each on 16 vCPUs (AMD EPYC, Intel Xeon)."]}